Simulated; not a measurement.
{"formula": "LuICl2", "space_group": "C2/m", "property": "band gap", "method": {"name": "HSE06, without phonons or spin–orbit coupling, but for the values that name the coupling", "program": "dft"}, "notes": ["HSE06's band edges were sought on its k-mesh, at points where the ground state's bands lie at or near their edges, and where its own levels pointed to a narrower gap. So a place that symmetry doesn't fix is usually taken from those bands, and is only rough.", "The change that spin–orbit coupling makes to the gap is from HSE06 made self-consistent with it.", "Coordinates of k are in the reciprocal axes of the conventional cell."], "structure": {"cell": {"a": 6.582, "b": 12.537, "c": 6.434, "beta": 100.98}, "sites": [["Lu", "4g", 0, 0.1694, 0], ["I", "4i", 0.221, 0, 0.2754], ["Cl", "8j", 0.2211, 0.3122, 0.2309]], "relaxed_in": "r²SCAN+rVV10", "starting_structure": "a guess, made by putting other elements into another crystal's structure, and relaxing or resizing it with learned potentials"}, "values": {"band_gap_eV": 4.64, "gap_type": "indirect", "valence_top_at": "Γ", "conduction_bottom_at": "zone-boundary point k = (0, 1, 0)", "least_direct_gap_eV": 4.85, "least_direct_gap_at": "near k = (0.13, 1, −0.16)", "band_gap_with_spin_orbit_eV": 4.4, "least_direct_gap_with_spin_orbit_eV": 4.62}, "ground_state": {"method": "r²SCAN+rVV10", "program": "dft", "energy_above_hull_meV_per_atom": 4, "band_gap_eV": 3.95, "band_gap_with_spin_orbit_eV": 3.73, "magnetic_order": "none"}, "notes_on_the_results": {"on_the_method": {"known_error": "In our tests on ten ionic halides to which it gave 4 to 6 eV, HSE06 was 1.1 to 2.6 eV narrower than the measured band gap."}}, "run_times": {"this_property": ["HSE06 single point with band energies, 2 runs (8 atoms): 11 s (20 k-points, bands at 1 k-point) and 12 s (3×3×3 k-mesh, bands at 8 k-points) on 16 vCPUs (AMD EPYC).", "HSE06+SOC single point with band energies (8 atoms, 20 k-points, bands at 1 k-point): 89 s on 16 vCPUs (AMD EPYC).", "Together these used 30 vCPU-minutes."]}}